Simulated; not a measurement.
{"formula": "Gd3Co2Ge4", "space_group": "C2/m", "property": "plasma frequency and Fermi velocity", "method": {"name": "r²SCAN", "program": "The DFT code and BoltzTraP2 26.3.1", "known_error": "In our tests on 28 metals, its plasma frequencies missed the measured ones by 13% in the median and were mostly too high, most of all in the magnets Fe and FeSn, at 1.7 and 2.6 times the measured."}, "notes": ["BoltzTraP2 interpolated the bands from 7298 irreducible k-points. The sums over the Fermi surface are at 300 K, without spin–orbit coupling, averaged over magnetic domains. The plasma frequency is Drude's, unscreened. All electrons are taken to have one mean free path λ, which isn't calculated. Correlations that make electrons heavier are left out.", "These are the figures of the magnetic order that is given, and can change much with that order.", "The remaining notes are on the crystal's structure and ground state.", "r²SCAN puts the magnetic metals Cr, Fe and Co too low in energy beside many of their compounds, so one that has been made can seem unstable, most of all where that element is among its competing phases.", "A non-collinear magnetic order, of which none was calculated, may be lower.", "r²SCAN can give a metal moments that are too large, or that the real one lacks, and can choose the wrong order."], "caution": "The crystal's structure or ground state is in some doubt; see the notes after the results.", "structure": {"cell": {"a": 10.719, "b": 4.186, "c": 8.094, "beta": 107.59}, "sites": [["Gd", "2a", 0, 0, 0], ["Gd", "4i", 0.3759, 0, 0.3085], ["Co", "4i", 0.3104, 0, 0.6337], ["Ge", "4i", 0.1002, 0, 0.4007], ["Ge", "4i", 0.289, 0, 0.9201]], "relaxed_in": "r²SCAN", "starting_structure": "a calculated one from the Materials Project"}, "values": {"plasma_frequency_eV": 2.04, "rms_fermi_velocity_1e5_m_per_s": 2.89, "resistivity_times_mean_free_path_1e-16_ohm_m2": 36.7, "lowest_plasma_frequency_eV": 1.6, "highest_plasma_frequency_eV": 2.37, "resistivity_times_mean_free_path_along_best_axis_1e-16_ohm_m2": 29.9, "resistivity_times_mean_free_path_along_worst_axis_1e-16_ohm_m2": 55.1}, "ground_state": {"method": "r²SCAN", "program": "dft", "energy_above_hull_meV_per_atom": 21, "magnetic_order": "antiferromagnetic"}, "notes_on_the_results": {"notes": ["The plasma frequency is 2.37 eV at 5° from [10−1], 2.08 along b and 1.60 at 22° from [101], with a root mean square of 2.04. On their own k-mesh, these sums have 0.37 states per eV and atom at the Fermi level.", "The resistivity times λ is 29.9 × 10⁻¹⁶ Ω m² at 7° from [10−1], 33.3 along b and 55.1 at 23° from the normal to the ab plane, with a harmonic mean of 36.7.", "The remaining notes are on the crystal's structure and ground state.", "In its magnetic order, a distortion shifts atoms by up to 0.01 Å, which is averaged out in the structure that is given."]}, "run_times": {"this_property": ["r²SCAN single point with band energies, 27 runs (18 atoms, 288 k-points, spin-polarised): from 85 s (bands at 122 k-points) to 4.5 min (bands at 521 k-points) on 16 vCPUs (AMD EPYC), summing to 78 min.", "BoltzTraP2, band interpolation and Boltzmann transport, 4 runs (18 atoms, 14 bands): from 4 s (122 irreducible k-points) to 38 s (2,528 irreducible k-points) on 4 vCPUs (AMD EPYC), summing to 52 s.", "BoltzTraP2, band interpolation and Boltzmann transport (18 atoms, 14 bands, 7,298 irreducible k-points): 1.9 min on 32 vCPUs (Intel Xeon).", "Together these used 22 vCPU-hours."]}}